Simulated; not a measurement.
{"material": "amorphous SiO₂/largely crystalline HfO₂ with an oxide layer of 75% Sr and 25% Li", "family": "dipole layers between amorphous silica and largely crystalline hafnia", "design": {"dopant": "Sr", "codopant": "Li", "share": 25}, "added_cations_1e14_per_cm2": {"Li": 1.81, "Sr": 5.44}, "method": "Learned potentials made this structure. NEP89 quenched the two films, and PET-MAD relaxed them, and then, with every mass set to 25 u, melted the middle of the stack at 5000 K, held it at 3200 K for 4.5 ps, cooled it to 1400 K in 9 ps and then to 100 K, and relaxed it. r²SCAN at 500 eV (PAW, Γ point, dipole correction) then relaxed it for up to 12 steps, towards 0.12 eV/Å. Atoms tagged 0 stayed where the potentials put them, and those tagged 2 moved as one body. The undoped stacks' and crystalline oxides' values were calculated beforehand in the DFT code, with the same PAW files. A threshold shift is the vacuum step of a blank, which is the same stack with a layer of HfO₂, less this stack's.", "check_against_measurements": "This method missed its check: for six elements, differences between mean shifts were 0.32 V off, where 0.25 was allowed and predicting no change gives 0.44. That supports a large change's direction, and not its size. The other quantities are unchecked. No measured shift was compared for Li. Measured with Sr alone, in other stacks: the most negative of five caps of unknown dose (Kirsch et al., Applied Physics Letters, 2008), whose shifts were 0.25 to 0.6 V in size (Sivasubramani et al., VLSI Symposium 2007).", "limits": "There is no silicon channel, gate metal or fixed charge, and the layer was put at the interface by hand. The potentials have no explicit long-range electrostatics. PET-MAD's energies favour large dipoles more than r²SCAN's do, so it probably exaggerates differences between layers. The slab's free faces can set its gap. The melt's height is fixed by an assumed volume for each oxide, which the added thickness mostly repeats.", "note": "This is one small glass. Its step scatters from glass to glass by 0.6 to 1.2 V, depending on the layer, so only the mean of many is a prediction. A state's shares are as the DFT code divides it among the atoms, and another division would give other shares.", "zero_of_the_shifts": "The blank only adds HfO₂ to HfO₂, which should shift nothing, yet its vacuum step lies 0.26 ± 0.05 V from that of the stack with no layer, for an unknown cause. So the zero of these shifts is unsure by about that much, and those from the blank were mostly more negative than the measured ones.", "threshold_shift_of_all_cells_V": {"mean": -1.219, "standard_error": 0.075, "cells": 128, "mean_from_the_stack_with_no_layer": -0.954}, "r2SCAN": {"vacuum_step_hafnia_less_silica_eV": -0.383, "slab_gap_eV": 4.169, "highest_filled_state_shares": {"Si": 0.0, "O": 0.93, "Hf": 0.02, "Sr": 0.04, "Li": 0.01}, "lowest_empty_state_shares": {"Si": 0.27, "O": 0.69, "Hf": 0.01, "Sr": 0.02, "Li": 0.01}, "threshold_shift_V": -1.639, "largest_force_left_eV_per_angstrom": 0.108, "dopants": {"Li": {"effective_coordination_number": 2.8, "oxygen_bond_angstrom": 1.937, "share_of_its_oxygens_on_Si": 0.5, "share_of_its_oxygens_on_Hf": 0.5}, "Sr": {"effective_coordination_number": 5.19, "oxygen_bond_angstrom": 2.556, "share_of_its_oxygens_on_Si": 0.62, "share_of_its_oxygens_on_Hf": 0.43}}, "Si_O_Si_bridges": 43, "oxygens_on_one_Si": 10, "O_O_bonds": 0}, "structure_from_the_learned_potentials": {"cell_angstrom": [10.5, 10.5, 29.0], "elements": "Si O Si O Si O Si Si O O O Si O Si O O O Si O O O O Si O Si O O O O Si O O O O O O Si Si Si Si Si O O O O O Si O O O O O O O O O Si O O O Si Si O O O Si O Si O O Si Si O O Hf Hf O O Hf O Hf O O O O Hf Hf O Hf O Hf O O Hf O O O O O Hf O Hf O O O O Hf O O O O Hf O O Hf O O Hf Hf O O Hf O Hf Hf O Hf O O O Hf O O O Hf O O O O O O Hf Hf O Sr O O O Sr O O O O Sr Li Sr Li Sr Sr", "tags": "010100001111110111111101100110010010111010000111100000100001010011010010121221122121122112221112211121211111221211112211122212121221221222121222111111111111111", "positions_angstrom": [[3.743, 9.258, 7.493], [5.066, 3.608, 11.259], [0.996, 9.025, 6.652], [3.989, 1.321, 11.015], [5.669, 6.847, 7.659], [3.729, 0.395, 7.707], [1.188, 6.043, 6.332], [9.689, 3.949, 6.101], [6.851, 0.205, 12.824], [2.449, 7.497, 13.286], [9.07, 3.949, 12.801], [8.709, 1.207, 9.549], [1.563, 7.563, 10.573], [1.429, 4.074, 11.076], [6.398, 7.084, 9.084], [8.065, 6.51, 13.287], [6.539, 4.41, 13.159], [8.033, 4.898, 13.696], [0.244, 4.582, 10.116], [8.628, 10.478, 10.619], [5.098, 6.316, 11.822], [3.263, 0.145, 13.165], [3.985, 4.706, 6.454], [0.713, 2.894, 11.977], [4.025, 3.106, 16.084], [5.349, 4.508, 5.528], [6.988, 3.467, 7.362], [8.948, 2.51, 10.504], [4.377, 9.181, 11.302], [10.188, 5.199, 8.767], [9.614, 4.097, 7.728], [8.934, 9.118, 12.909], [8.946, 6.193, 9.051], [3.477, 3.138, 6.692], [1.88, 5.312, 11.99], [4.702, 2.614, 8.774], [5.893, 4.963, 11.725], [8.94, 7.549, 12.402], [4.097, 2.739, 10.273], [4.295, 1.884, 7.389], [9.586, 2.658, 11.982], [2.595, 9.152, 6.344], [4.532, 5.652, 7.704], [8.241, 4.316, 5.396], [0.747, 9.041, 8.262], [2.645, 3.463, 10.216], [1.546, 6.935, 12.12], [8.143, 7.622, 10.99], [10.437, 7.004, 12.452], [8.18, 1.117, 6.357], [0.695, 7.567, 5.985], [9.844, 1.242, 8.367], [0.072, 10.287, 6.164], [0.232, 5.026, 5.515], [1.962, 10.136, 10.62], [2.716, 5.594, 5.929], [6.854, 4.629, 6.21], [5.634, 1.477, 6.577], [7.288, 1.22, 8.768], [8.484, 4.762, 15.187], [9.772, 1.103, 6.715], [8.306, 0.014, 12.233], [5.046, 8.304, 7.157], [3.22, 8.6, 8.886], [7.158, 5.131, 10.681], [7.653, 6.485, 9.95], [6.85, 6.189, 6.72], [1.768, 8.86, 9.608], [0.929, 5.877, 7.943], [10.278, 2.436, 5.917], [3.353, 10.362, 11.568], [7.044, 1.832, 7.272], [4.409, 8.479, 15.713], [2.957, 3.138, 21.592], [5.34, 1.3, 18.044], [1.708, 6.63, 23.178], [5.811, 4.885, 23.602], [9.36, 8.429, 19.954], [2.921, 9.973, 19.436], [0.562, 4.881, 23.604], [1.709, 3.132, 23.178], [3.883, 1.412, 19.873], [8.206, 3.132, 21.592], [6.532, 10.246, 17.598], [9.173, 10.082, 17.867], [9.62, 8.38, 22.074], [6.958, 3.133, 23.178], [7.269, 8.239, 15.706], [2.835, 3.286, 19.502], [0.564, 8.381, 23.598], [4.371, 8.384, 22.074], [5.486, 10.134, 21.788], [4.751, 4.556, 16.067], [5.548, 4.973, 17.984], [9.271, 1.271, 12.808], [0.564, 1.383, 23.601], [8.205, 6.636, 21.591], [9.26, 1.386, 19.896], [1.121, 2.815, 18.686], [5.889, 8.313, 17.048], [3.005, 4.886, 23.55], [8.067, 6.639, 19.402], [0.234, 6.629, 21.788], [3.735, 2.97, 17.738], [4.143, 8.423, 20.02], [1.122, 10.459, 18.722], [7.831, 10.066, 19.422], [0.687, 8.659, 16.269], [0.236, 3.133, 21.788], [2.955, 10.132, 21.59], [9.207, 3.202, 17.897], [9.621, 4.881, 22.075], [4.258, 4.816, 19.836], [6.898, 4.956, 19.636], [10.332, 1.397, 18.04], [1.78, 5.155, 19.345], [8.256, 1.386, 23.55], [1.707, 10.131, 23.175], [0.102, 8.552, 18.13], [1.851, 8.065, 18.963], [0.137, 1.264, 16.095], [9.621, 1.383, 22.074], [5.813, 1.383, 23.603], [6.957, 6.634, 23.177], [7.87, 3.117, 19.467], [3.006, 8.383, 23.549], [3.173, 6.671, 19.486], [3.005, 1.385, 23.543], [6.878, 6.369, 17.533], [8.252, 4.884, 23.547], [4.371, 4.884, 22.075], [9.389, 4.855, 19.972], [8.256, 8.383, 23.55], [8.205, 10.134, 21.593], [0.12, 4.749, 18.222], [5.485, 3.133, 21.79], [2.956, 6.633, 21.591], [5.814, 8.386, 23.601], [2.832, 2.839, 15.061], [0.232, 10.132, 21.788], [3.856, 10.354, 17.779], [4.373, 1.383, 22.072], [6.959, 10.133, 23.179], [5.484, 6.635, 21.787], [5.157, 8.293, 13.399], [6.876, 8.294, 19.217], [0.986, 5.048, 16.514], [5.028, 1.786, 15.942], [8.98, 9.909, 15.418], [9.635, 6.66, 18.02], [4.264, 6.651, 17.837], [6.394, 3.108, 17.985], [6.714, 1.287, 19.65], [5.132, 1.844, 13.39], [8.108, 6.43, 16.088], [0.386, 3.396, 14.946], [4.584, 7.605, 10.471], [2.566, 6.78, 15.711], [2.574, 10.47, 15.579]]}, "structure_after_r2SCAN": {"cell_angstrom": [10.5, 10.5, 29.0], "elements": "Si O Si O Si O Si Si O O O Si O Si O O O Si O O O O Si O Si O O O O Si O O O O O O Si Si Si Si Si O O O O O Si O O O O O O O O O Si O O O Si Si O O O Si O Si O O Si Si O O Hf Hf O O Hf O Hf O O O O Hf Hf O Hf O Hf O O Hf O O O O O Hf O Hf O O O O Hf O O O O Hf O O Hf O O Hf Hf O O Hf O Hf Hf O Hf O O O Hf O O O Hf O O O O O O Hf Hf O Sr O O O Sr O O O O Sr Li Sr Li Sr Sr", "tags": "010100001111110111111101100110010010111010000111100000100001010011010010121221122121122112221112211121211111221211112211122212121221221222121222111111111111111", "positions_angstrom": [[3.743, 9.258, 7.493], [5.022, 3.627, 11.226], [0.996, 9.025, 6.652], [3.955, 1.332, 10.966], [5.669, 6.847, 7.659], [3.729, 0.395, 7.707], [1.188, 6.043, 6.332], [9.689, 3.949, 6.101], [6.867, 0.245, 12.808], [2.346, 7.593, 13.212], [8.974, 3.968, 12.768], [8.707, 1.218, 9.54], [1.507, 7.552, 10.517], [1.409, 4.087, 11.079], [6.398, 7.084, 9.084], [8.008, 6.537, 13.271], [6.448, 4.446, 13.121], [7.929, 4.926, 13.667], [0.226, 4.586, 10.115], [8.64, 10.474, 10.58], [5.034, 6.34, 11.736], [3.179, 0.203, 13.101], [3.985, 4.706, 6.454], [0.666, 2.931, 11.979], [3.711, 3.28, 15.881], [5.349, 4.508, 5.528], [6.988, 3.467, 7.362], [8.919, 2.531, 10.476], [4.353, 9.221, 11.276], [10.188, 5.199, 8.767], [9.614, 4.097, 7.728], [8.925, 9.13, 12.855], [8.946, 6.193, 9.051], [3.477, 3.138, 6.692], [1.872, 5.336, 11.967], [4.702, 2.614, 8.774], [5.833, 4.99, 11.682], [8.896, 7.559, 12.382], [4.062, 2.755, 10.254], [4.295, 1.884, 7.389], [9.543, 2.688, 11.96], [2.595, 9.152, 6.344], [4.532, 5.652, 7.704], [8.241, 4.316, 5.396], [0.747, 9.041, 8.262], [2.606, 3.467, 10.195], [1.486, 6.947, 12.064], [8.107, 7.634, 10.969], [10.374, 6.96, 12.387], [8.18, 1.117, 6.357], [0.695, 7.567, 5.985], [9.844, 1.242, 8.367], [0.072, 10.287, 6.164], [0.232, 5.026, 5.515], [1.928, 10.142, 10.586], [2.716, 5.594, 5.929], [6.854, 4.629, 6.21], [5.634, 1.477, 6.577], [7.288, 1.22, 8.768], [8.319, 4.787, 15.166], [9.772, 1.103, 6.715], [8.305, 0.027, 12.184], [5.046, 8.304, 7.157], [3.22, 8.6, 8.886], [7.129, 5.131, 10.665], [7.648, 6.478, 9.947], [6.85, 6.189, 6.72], [1.76, 8.858, 9.596], [0.929, 5.877, 7.943], [10.278, 2.436, 5.917], [3.314, 10.387, 11.529], [7.044, 1.832, 7.272], [4.029, 8.646, 15.626], [2.503, 3.314, 21.382], [4.926, 1.469, 17.879], [1.254, 6.806, 22.968], [5.357, 5.06, 23.392], [8.937, 8.592, 19.733], [2.488, 10.146, 19.218], [0.107, 5.057, 23.394], [1.254, 3.308, 22.968], [3.467, 1.588, 19.67], [7.752, 3.308, 21.382], [6.072, 10.375, 17.444], [8.731, 10.258, 17.664], [9.166, 8.556, 21.864], [6.504, 3.308, 22.968], [6.854, 8.377, 15.488], [2.435, 3.465, 19.296], [0.11, 8.557, 23.388], [3.916, 8.56, 21.864], [5.031, 10.31, 21.578], [4.419, 4.734, 15.834], [5.159, 5.118, 17.807], [9.267, 1.282, 12.753], [0.109, 1.559, 23.391], [7.751, 6.811, 21.381], [8.829, 1.546, 19.698], [0.748, 2.96, 18.465], [5.526, 8.424, 16.902], [2.55, 5.062, 23.34], [7.664, 6.78, 19.2], [-0.22, 6.805, 21.578], [3.385, 3.198, 17.534], [3.695, 8.602, 19.804], [0.639, 10.572, 18.632], [7.4, 10.224, 19.232], [0.19, 8.832, 16.053], [-0.218, 3.309, 21.578], [2.5, 10.308, 21.38], [8.825, 3.344, 17.717], [9.167, 5.056, 21.865], [3.845, 4.992, 19.634], [6.475, 5.114, 19.451], [9.935, 1.545, 17.876], [1.366, 5.317, 19.167], [7.801, 1.562, 23.34], [1.253, 10.307, 22.965], [-0.324, 8.715, 17.932], [1.501, 8.2, 18.569], [-0.187, 1.384, 15.948], [9.167, 1.559, 21.864], [5.358, 1.558, 23.393], [6.502, 6.809, 22.967], [7.468, 3.273, 19.265], [2.551, 8.558, 23.338], [2.765, 6.839, 19.279], [2.551, 1.56, 23.333], [6.52, 6.493, 17.334], [7.798, 5.06, 23.336], [3.916, 5.06, 21.865], [8.967, 5.029, 19.759], [7.802, 8.559, 23.34], [7.751, 10.31, 21.383], [-0.278, 4.902, 18.033], [5.03, 3.309, 21.58], [2.501, 6.809, 21.381], [5.359, 8.561, 23.391], [2.527, 2.943, 14.873], [-0.222, 10.308, 21.578], [3.359, 10.624, 17.558], [3.919, 1.558, 21.862], [6.505, 10.309, 22.969], [5.03, 6.811, 21.577], [4.958, 8.285, 13.432], [6.456, 8.43, 19.036], [0.669, 5.213, 16.373], [4.728, 1.97, 15.784], [8.605, 10.086, 15.257], [9.235, 6.809, 17.807], [3.915, 6.805, 17.66], [6.02, 3.261, 17.788], [6.29, 1.45, 19.467], [5.079, 1.861, 13.35], [7.846, 6.544, 15.975], [0.172, 3.504, 14.864], [4.6, 7.656, 10.446], [2.187, 6.99, 15.643], [2.189, 10.642, 15.365]]}, "run_times": ["melt and quench of 2 cells with the learned potential PET-MAD, 64 runs (159 atoms): 2,457 to 6,247 s each on 4 vCPUs (AMD EPYC, Intel Xeon).", "r²SCAN relaxation, 128 runs (159 atoms): 148 to 805 s each on 16 vCPUs (AMD EPYC, Intel Xeon).", "HSE06 single point, 4 runs (159 atoms): 485 to 818 s each on 16 vCPUs (AMD EPYC, Intel Xeon)."]}